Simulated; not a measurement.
{"capacitor": "A film of wurtzite AlN (0001), 8 cation planes thick, at the polar bulk's lattice, between Mo(111) electrodes", "model": "It's a periodic stack at 0 K, which starts as one domain with abrupt, coherent interfaces, though the search may move their outermost anions. One slab of the electrode joins the film's top to the next image's bottom, which shorts the capacitor. The cell's area is 74.9 Å², each plane has 9 of the film's cations, and the electrodes are strained onto it. Unless a change is named, the film starts stoichiometric, in whole bilayers. Polarisation is counted from the flat, layered form's, so it points to the metal-polar face.", "method": "Plane-wave PAW DFT in VASP 6.6.1 at 520 eV, with 2 irreducible k-points, Gaussian smearing of 0.15 eV and no spin. For each face the learned potential PET-MAD proposed structures, from a basin-hopping search of the registry and the outermost atoms' places, at one orientation of the electrode. Where it found several low ones, they were ranked by three DFT steps each, in a film of 6 cation planes whose middle was held as in the bulk. The whole stack's atoms and its third cell vector were then relaxed in r²SCAN+rVV10, with PET-MAD proposing the steps. Every other method is a single point on that structure. A barrier is the distance from the Fermi level to the film's band edge, extrapolated to its outermost cations along the straight line of the electrostatic potential at its middle's atoms, whose slope is the field. In a polar (001) fluorite that line is fitted with a tail from each face, which falls to 31% a plane, so its field is the one that the middle would have without the faces' distortions. r²SCAN+rVV10's edges are those of a crystal that repeats the film's middle, on a Γ-centred mesh and without spin–orbit coupling. Each other method's edges are those, moved by its difference from r²SCAN+rVV10 in the bulk. r²SCAN+rVV10, PBEsol, LDA and RPBE, whose gaps are too small, are each self-consistent in the whole stack, as is TASK, whose gap is wider. The values with HSE06's edges keep r²SCAN+rVV10's potential and Fermi level in the stack. The polarisation is the Berry phase of the crystal that repeats the middle, and the displacement field adds the electrons' response to the film's field, by PBEsol's optical permittivity. A layer's offset is null where it lacks a fifth or more of the bulk's anions. A contact is a pair within 1.2 times the sum of its covalent radii, and isn't a bond where anions lie between two metals.", "known_errors": "These ideal interfaces miss our marks against measured ones, which are rough, oxidised and full of defects. Our 52 barriers with HSE06's edges are a mean of 0.6 eV (28%) off, counting three that we couldn't calculate as wholly wrong, and their changes between electrodes 0.47 eV (94%), with 71% of signs right. In GaN the Fermi level always came out too near the valence band, by up to 1.2 eV. In our own tests, HSE06 in the whole stack differed from its edges alone by a mean of 0.15 eV, and by up to 0.7 (25%). An electrode twice as thick moved two stacks' barriers by up to 0.07 eV (3%), and Quantum ESPRESSO matched VASP's PBEsol barriers to a mean of 0.01 eV (under 1%). The barriers' changes on switching also miss our mark. Eight are a mean of 0.7 eV (130%) from measured ones, which is worse than guessing no change. SrRuO₃'s screening length on BaTiO₃ is 2.1 and 3.4 times two measured ones. An electrode twice as thick moved two stacks' changes by 0.05 eV (14 and 10%). Faces of nearly the same energy can have very different barriers, and the search can miss a lower one. Between HfO₂, Hf₀.₅Zr₀.₅O₂ and ZrO₂ on one electrode, beyond the usual shift between those films, 30% of the barriers differed by over 0.25 eV (14% of their mean), and the worst by 2.5 eV, which can reverse the change on switching. So such a difference may come from the face that was found, and not from the film or electrode.", "numerical_checks": "The relaxation took 8 DFT points, and left a largest force of 0.019 eV/Å. A single point with spin ended with no moment over 0.05 µB. A finer k-mesh moves PBEsol's barriers by up to 0.008 eV (0.2% of its gap), and the voltage across the film from -0.012 to -0.008 V.", "the_film's_bulk": {"lattice": "stress-free", "atoms_in_its_cell": 4, "that_cell's_r²SCAN+rVV10_edges_A": [3.101, 3.101, 4.968], "angles_deg": [90.0, 90.0, 120.0], "gaps_eV": {"r²SCAN+rVV10": 4.93, "PBEsol": 4.22, "LDA": 4.32, "RPBE": 4.34, "TASK": 6.01, "HSE06": 5.67}, "the_polar_phase's_r²SCAN+rVV10_polarisation_across_the_film_uC_per_cm2": 135.2, "its_PBEsol_optical_permittivity": 4.7}, "the_electrodes": {"crystal": "bcc Mo", "face": "Mo(111)", "r²SCAN+rVV10_bulk_a_b_c_A": [3.14, 3.14, 3.14], "principal_strains_to_fit_the_film_percent": [4.7, 4.7], "atomic_planes": 9, "atoms_in_its_first_plane": {"Mo": 4}}, "on_switching": {"about": "The downward state is the upward one inverted. Each polarity has its own lowest interfaces, so these include any change in their bonding or registry, which a real electrode may not follow. The effective screening length is ε₀ times the barrier's change over the displacement field's, and is negative where that bonding outweighs the imperfect screening.", "either_electrode": {"electron_barrier_with_the_polarisation_pointing_away_less_towards_it_eV": {"r²SCAN+rVV10": 0.03, "PBEsol": 0.01, "LDA": 0.03, "RPBE": 0.01, "TASK": 0.01, "the_methods_agree_in_sign": "too close to tell", "PBEsol_on_a_finer_k-mesh": 0.01}, "r²SCAN+rVV10_effective_screening_length_A": 0.001}}, "polarised_upwards": {"outcome": "It stays polar, with 100% of the bulk's polarisation across its middle.", "between_the_outermost_cation_planes_A": 17.45, "barriers_at_the_bottom_and_top_eV": {"HSE06's edges on r²SCAN+rVV10's line-up": {"for_electrons": [2.92, 2.89], "for_holes": [2.75, 2.78]}, "r²SCAN+rVV10": {"for_electrons": [2.82, 2.79], "for_holes": [2.11, 2.14]}, "PBEsol": {"for_electrons": [2.34, 2.32], "for_holes": [1.89, 1.9]}, "LDA": {"for_electrons": [2.43, 2.4], "for_holes": [1.89, 1.92]}, "RPBE": {"for_electrons": [2.42, 2.41], "for_holes": [1.92, 1.93]}, "TASK": {"for_electrons": [3.63, 3.62], "for_holes": [2.38, 2.39]}, "PBEsol_on_a_finer_k-mesh": {"for_electrons": [2.34, 2.33], "for_holes": [1.88, 1.89]}}, "upward_field_in_the_film_MV_per_cm": {"r²SCAN+rVV10": -0.2, "PBEsol": -0.1, "LDA": -0.2, "RPBE": -0.1, "TASK": -0.1}, "r²SCAN+rVV10_in_the_middle": {"upward_polarisation_of_its_structure_at_no_field_uC_per_cm2": 135.2, "upward_displacement_field_uC_per_cm2": 135.1, "strain_across_the_film_percent": 0.0}, "r²SCAN+rVV10_cation_planes_from_the_bottom": {"height_A": [0.0, 2.48, 4.97, 7.45, 9.94, 12.42, 14.91, 17.45], "cations'_offset_above_their_layer's_anions_A": [0.58, 0.58, 0.59, 0.59, 0.59, 0.59, 0.59, 0.64], "that_offset_in_the_bulk_A": [0.59, 0.59, 0.59, 0.59, 0.59, 0.59, 0.59, 0.59], "states_at_the_Fermi_level_per_eV_and_cation": [0.0047, 0.00048, 5e-05, 1.1e-05, 5.9e-05, 0.00046, 0.003, 0.021], "cations'_mean_Bader_charge_e": [2.39, 2.4, 2.4, 2.4, 2.4, 2.4, 2.39, 2.07]}, "r²SCAN+rVV10_interfaces": {"bottom": {"outermost_cations_to_the_electrode's_first_plane_A": 2.34, "that_plane's_buckling_A": 0.22, "outermost_non-metals'_heights_beyond_those_cations_A": {"N": [0.47, 0.52, 0.55, 0.57, 0.58, 0.61, 0.65, 0.65, 0.65]}, "contacts_from_the_film_to_the_electrode": [{"pair": "N–Mo", "per_nm2": 14.7, "shortest_and_mean_A": [1.97, 2.36]}, {"pair": "Al–Mo", "per_nm2": 14.7, "shortest_and_mean_A": [2.62, 2.95]}], "Bader_charge_of_the_electrode's_nearer_half_e_per_nm2": 3.84, "outermost_non-metals'_mean_Bader_charges_e": {"N": -2.16}, "search": "PET-MAD relaxed 192 structures, and DFT tried 4. In J/m² over the chosen one they had 0.02, 0.01, 0.08, 0.00 in r²SCAN+rVV10, roughly, and -0.17, -0.02, -0.02, 0.00 on PET-MAD."}, "top": {"outermost_cations_to_the_electrode's_first_plane_A": 1.97, "that_plane's_buckling_A": 0.26, "outermost_non-metals'_heights_beyond_those_cations_A": {"N": [-0.7, -0.7, -0.7, -0.69, -0.68, -0.63, -0.56, -0.54, -0.53]}, "contacts_from_the_film_to_the_electrode": [{"pair": "N–Mo", "per_nm2": 4.0, "shortest_and_mean_A": [2.44, 2.46]}, {"pair": "Al–Mo", "per_nm2": 24.0, "shortest_and_mean_A": [2.59, 2.81]}], "the_film_is_reconstructed_here": "Its outermost cations lie up to 1.8 Å from the bulk's sites.", "Bader_charge_of_the_electrode's_nearer_half_e_per_nm2": -2.92, "outermost_non-metals'_mean_Bader_charges_e": {"N": -2.38}, "search": "PET-MAD relaxed 192 structures, and DFT tried 4. In J/m² over the chosen one they had 0.09, 0.00, 0.09, 0.02 in r²SCAN+rVV10, roughly, and -0.07, 0.00, 0.04, 0.06 on PET-MAD."}}, "r²SCAN+rVV10_structure": {"formula": "Al72N72Mo36", "cell_A": [[9.302, 0.0, 0.0], [-4.651, 8.056, 0.0], [2.657, 1.517, 28.28]], "only_these_atoms_are_printed": "those from 0.7 Å inside the outermost cations' planes to 3.7 Å outside", "atoms_x_y_z_A": "Mo -0.03 3.47 -3.45; Mo 6.76 2.08 -3.17; Mo -0.22 6.27 -3.00; Mo 2.36 1.93 -2.93; Mo 4.64 6.15 -2.84; Mo 4.65 0.74 -2.44; Mo -2.38 4.71 -2.37; Mo -0.11 1.03 -2.33; Mo 1.89 4.54 -2.22; N 1.60 0.79 -0.65; N 0.16 3.45 -0.65; N -1.46 6.04 -0.65; N 4.78 6.11 -0.61; N 6.36 3.50 -0.58; N 3.15 3.46 -0.57; N 7.93 0.76 -0.55; N 1.67 6.04 -0.52; N 4.76 0.75 -0.47; Al -1.52 7.86 -0.10; Al 4.76 2.63 -0.08; Al 1.73 7.86 -0.07; Al -1.41 2.58 -0.04; Al 0.09 5.21 0.02; Al 1.65 2.54 0.03; Al -4.52 7.87 0.06; Al 3.25 5.23 0.06; Al -3.01 5.25 0.12; N 1.64 7.91 16.75; N 1.69 2.54 16.76; N 0.12 5.26 16.77; N 4.77 2.49 16.82; N -4.53 7.98 16.89; N -2.94 5.20 16.91; N 3.18 5.20 16.92; Al -2.93 7.06 17.37; Al 3.17 7.06 17.40; Al 6.38 1.62 17.44; Al 0.12 1.81 17.46; Al 3.17 1.62 17.46; Al -1.30 4.26 17.47; Al 4.77 4.25 17.47; Al 1.55 4.27 17.48; Al 0.11 7.01 17.51; Mo 0.15 0.02 19.33; Mo -2.82 5.28 19.34; Mo 3.09 5.26 19.41; Mo 4.84 0.99 19.58; Mo 0.24 3.62 20.04; Mo -2.06 7.65 20.14; Mo 2.43 7.65 20.15; Mo 4.84 3.56 20.27; Mo 0.19 6.20 20.75; Mo 7.31 2.31 20.75; Mo 2.38 2.30 20.78; Mo 4.84 6.24 21.08"}}, "notes_on_the_results": {"doubts": ["In this stack, the top electrode's plane 1, counted from the film, rearranged, with atoms 0.7 Å (rms) from its crystal's sites."]}, "run_times": ["r²SCAN+rVV10 relaxation of the film's bulk crystal in VASP (4 atoms): 126 s on 32 vCPUs (AMD EPYC).", "r²SCAN+rVV10, PBEsol, LDA, RPBE, TASK band edges of the film's bulk crystal in VASP (4 atoms): 22 s on 32 vCPUs (AMD EPYC).", "HSE06 band edges of the film's bulk crystal in VASP (4 atoms): 49 s on 32 vCPUs (AMD EPYC).", "r²SCAN+rVV10 Berry phases and PBEsol optical permittivity of the film's bulk crystal in VASP (4 atoms): 206 s on 32 vCPUs (Intel Xeon).", "r²SCAN+rVV10 relaxation of an electrode's bulk crystal in VASP (2 atoms): 164 s on 16 vCPUs (AMD EPYC).", "search for an interface's structure with the learned potential PET-MAD, 2 runs (108 atoms): 510 to 547 s each on 32 vCPUs (AMD EPYC, Intel Xeon).", "first relaxation of a capacitor with the learned potential PET-MAD, 8 runs (144 to 180 atoms): 17 to 23 s each on 8 vCPUs (AMD EPYC, Intel Xeon).", "r²SCAN+rVV10 relaxation of a capacitor in VASP, with steps from PET-MAD, 8 runs (144 to 180 atoms): 844 to 2,635 s each on 32 vCPUs (AMD EPYC, Intel Xeon).", "r²SCAN+rVV10 single point of a capacitor in VASP, with Bader charges by critic2 (180 atoms): 491 s on 32 vCPUs (Intel Xeon).", "PBEsol, LDA, RPBE single points of a capacitor in VASP (180 atoms): 629 s on 32 vCPUs (Intel Xeon).", "PBEsol single point of a capacitor in VASP (180 atoms): 873 s on 32 vCPUs (AMD EPYC).", "r²SCAN+rVV10 single point of a capacitor with spin in VASP (180 atoms): 1,106 s on 32 vCPUs (Intel Xeon).", "TASK single point of a capacitor in VASP (180 atoms): 622 s on 32 vCPUs (AMD EPYC).", "r²SCAN+rVV10 band edges and Berry phase of a crystal that repeats the film's middle in VASP (4 atoms): 79 s on 32 vCPUs (Intel Xeon)."]}